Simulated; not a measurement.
{"material": "amorphous SiO₂/largely crystalline HfO₂ with an oxide layer of 75% Ge and 25% In", "family": "dipole layers between amorphous silica and largely crystalline hafnia", "design": {"dopant": "In", "codopant": "Ge", "share": 75}, "added_cations_1e14_per_cm2": {"Ge": 5.44, "In": 1.81}, "method": "Learned potentials made this structure. NEP89 quenched the two films, and PET-MAD relaxed them, and then, with every mass set to 25 u, melted the middle of the stack at 5000 K, held it at 3200 K for 4.5 ps, cooled it to 1400 K in 9 ps and then to 100 K, and relaxed it. r²SCAN at 500 eV (PAW, Γ point, dipole correction) then relaxed it for up to 12 steps, towards 0.12 eV/Å. Atoms tagged 0 stayed where the potentials put them, and those tagged 2 moved as one body. The undoped stacks' and crystalline oxides' values were calculated beforehand in the DFT code, with the same PAW files. A threshold shift is the vacuum step of a blank, which is the same stack with a layer of HfO₂, less this stack's.", "check_against_measurements": "This method missed its check: for six elements, differences between mean shifts were 0.32 V off, where 0.25 was allowed and predicting no change gives 0.44. That supports a large change's direction, and not its size. The other quantities are unchecked. No measured shift was compared for Ge. No measured shift was compared for In.", "limits": "There is no silicon channel, gate metal or fixed charge, and the layer was put at the interface by hand. The potentials have no explicit long-range electrostatics. PET-MAD's energies favour large dipoles more than r²SCAN's do, so it probably exaggerates differences between layers. The slab's free faces can set its gap. The melt's height is fixed by an assumed volume for each oxide, which the added thickness mostly repeats.", "note": "This is one small glass. Its step scatters from glass to glass by 0.6 to 1.2 V, depending on the layer, so only the mean of many is a prediction. A state's shares are as the DFT code divides it among the atoms, and another division would give other shares.", "zero_of_the_shifts": "The blank only adds HfO₂ to HfO₂, which should shift nothing, yet its vacuum step lies 0.26 ± 0.05 V from that of the stack with no layer, for an unknown cause. So the zero of these shifts is unsure by about that much, and those from the blank were mostly more negative than the measured ones. This layer's mean shift is negative from the blank and positive from the stack with no layer, so the calculation doesn't show which way it moves a threshold.", "threshold_shift_of_all_cells_V": {"mean": -0.107, "standard_error": 0.071, "cells": 124, "mean_from_the_stack_with_no_layer": 0.168}, "r2SCAN": {"vacuum_step_hafnia_less_silica_eV": -1.919, "slab_gap_eV": 3.579, "highest_filled_state_shares": {"O": 0.95, "Si": 0.0, "Hf": 0.05, "Ge": 0.0, "In": 0.0}, "lowest_empty_state_shares": {"O": 0.57, "Si": 0.02, "Hf": 0.07, "Ge": 0.15, "In": 0.2}, "threshold_shift_V": 0.078, "largest_force_left_eV_per_angstrom": 0.053, "dopants": {"Ge": {"effective_coordination_number": 4.03, "oxygen_bond_angstrom": 1.765, "share_of_its_oxygens_on_Si": 0.33, "share_of_its_oxygens_on_Hf": 0.43}, "In": {"effective_coordination_number": 5.06, "oxygen_bond_angstrom": 2.152, "share_of_its_oxygens_on_Si": 0.18, "share_of_its_oxygens_on_Hf": 0.64}}, "Si_O_Si_bridges": 43, "oxygens_on_one_Si": 10, "O_O_bonds": 0}, "structure_from_the_learned_potentials": {"cell_angstrom": [10.5, 10.5, 29.0], "elements": "O Si O Si O O Si Si O Si O Si O O O O Si O O O O Si Si O O O Si O O O O O Si O O O O Si O O O O Si O O Si Si Si O O O Si O O Si O O O O O O Si Si O O O O O Si Si Si Si O Hf O O Hf O O O Hf Hf O O O Hf O Hf O Hf O O Hf O O O O Hf O O O O O Hf Hf O O Hf Hf O O Hf Hf O Hf O O Hf O O O O O O O O Hf O Hf O Hf O O O O O O Hf O O O Hf Hf Hf O Ge O O O O O O Ge In Ge O O In Ge O O O Ge O O O Ge", "tags": "00111000011111000101011110011001010101110110101111110011011000000000001111222222211212111121222212111111212122222222212111122221112212121111211111111111111111111111111", "positions_angstrom": [[10.264, 2.8, 5.405], [2.263, 7.018, 6.949], [4.624, 5.365, 12.46], [6.922, 0.286, 12.355], [3.336, 8.017, 11.17], [3.798, 2.827, 8.194], [10.419, 5.594, 7.444], [8.931, 3.667, 5.913], [3.517, 6.931, 5.946], [5.805, 5.737, 13.492], [6.663, 1.907, 9.618], [3.482, 2.428, 9.739], [7.786, 4.002, 10.928], [4.246, 1.014, 9.983], [2.628, 7.058, 8.529], [5.298, 7.05, 7.77], [6.586, 6.3, 8.362], [7.786, 9.75, 13.197], [7.691, 7.498, 8.427], [8.797, 6.489, 10.562], [1.378, 5.684, 6.766], [1.047, 1.637, 11.312], [2.968, 8.382, 12.717], [9.228, 2.26, 9.812], [0.333, 0.253, 10.855], [4.754, 1.205, 6.253], [3.985, 2.627, 6.59], [6.337, 10.183, 10.934], [2.097, 1.226, 12.477], [5.816, 10.239, 8.223], [1.142, 0.468, 6.035], [2.84, 7.015, 13.625], [9.658, 3.0, 8.475], [4.236, 9.271, 13.141], [2.437, 2.69, 6.041], [3.22, 0.628, 14.727], [10.167, 6.987, 8.221], [7.517, 5.575, 11.017], [3.97, 3.581, 10.764], [5.652, 0.895, 13.236], [7.506, 3.908, 5.127], [1.018, 8.093, 10.34], [5.77, 0.534, 9.663], [3.308, 9.922, 7.345], [0.121, 2.735, 12.128], [5.055, 7.336, 6.183], [0.354, 9.503, 9.834], [9.036, 7.492, 9.29], [6.35, 5.843, 9.901], [7.816, 1.59, 11.971], [9.312, 9.035, 9.667], [3.331, 4.729, 11.729], [1.452, 8.335, 6.441], [1.031, 9.946, 8.441], [2.368, 7.197, 10.135], [1.905, 2.244, 10.087], [5.306, 8.948, 5.959], [2.428, 5.698, 10.763], [7.13, 5.867, 12.556], [5.923, 6.235, 5.317], [10.247, 4.506, 8.627], [1.723, 9.815, 7.02], [6.281, 4.722, 5.888], [6.855, 5.044, 7.378], [4.933, 3.802, 5.96], [8.547, 2.899, 7.296], [9.44, 5.187, 6.223], [0.447, 2.175, 7.89], [0.943, 2.064, 6.32], [4.836, 10.209, 6.917], [4.605, 0.005, 14.067], [7.83, 2.445, 10.615], [1.286, 2.379, 14.777], [1.042, 9.445, 16.937], [0.755, 6.359, 23.81], [0.75, 8.8, 23.871], [9.505, 2.412, 23.448], [2.501, 6.408, 21.851], [4.251, 6.357, 23.808], [2.502, 1.16, 21.867], [2.501, 7.654, 23.44], [4.525, 5.796, 18.254], [10.225, 4.814, 14.038], [9.502, 9.133, 22.058], [5.883, 9.224, 17.872], [6.004, 2.412, 23.449], [2.89, 3.762, 17.65], [5.643, 0.548, 17.072], [7.818, 3.543, 20.22], [2.425, 7.619, 19.951], [5.999, 6.412, 21.85], [2.262, 9.045, 18.562], [0.754, 4.995, 22.333], [2.502, 3.878, 22.051], [7.753, 8.8, 23.873], [0.753, 3.557, 23.867], [7.762, 9.965, 20.292], [9.502, 7.656, 23.441], [9.344, 5.653, 16.772], [4.292, 9.952, 20.256], [5.907, 4.66, 14.729], [5.682, 4.11, 17.875], [3.953, 2.236, 19.854], [9.601, 8.88, 19.873], [4.252, 10.247, 22.349], [0.638, 10.224, 20.265], [9.505, 6.408, 21.854], [2.495, 3.812, 19.568], [7.754, 10.248, 22.351], [6.004, 3.883, 22.054], [7.754, 1.115, 23.826], [2.503, 2.41, 23.449], [0.752, 10.247, 22.35], [9.506, 3.878, 22.049], [7.756, 4.994, 22.33], [0.756, 1.113, 23.825], [4.25, 8.799, 23.869], [9.842, 2.845, 20.136], [4.254, 1.113, 23.824], [7.872, 0.516, 16.346], [2.57, 5.954, 18.931], [7.791, 3.308, 16.261], [1.31, 2.178, 19.702], [6.004, 9.137, 22.061], [7.756, 3.557, 23.864], [6.003, 1.164, 21.867], [6.002, 7.655, 23.44], [5.074, 2.26, 15.914], [5.678, 7.916, 15.992], [1.437, 0.766, 17.462], [4.252, 4.994, 22.332], [2.501, 9.133, 22.058], [4.487, 4.67, 20.109], [9.503, 1.159, 21.868], [0.495, 7.517, 20.102], [7.751, 6.36, 23.804], [2.47, 8.636, 15.838], [2.581, 0.568, 19.382], [0.572, 4.453, 20.242], [5.362, 9.891, 15.382], [4.252, 3.556, 23.865], [5.848, 3.062, 19.807], [8.344, 7.198, 17.451], [6.048, 8.798, 19.801], [10.208, 7.749, 15.226], [0.871, 3.562, 13.524], [1.645, 9.249, 13.069], [4.654, 7.341, 19.537], [5.629, 7.158, 14.213], [9.522, 2.2, 18.302], [3.86, 0.776, 17.74], [6.696, 1.725, 18.394], [2.63, 6.98, 15.364], [8.887, 9.538, 14.859], [1.61, 0.343, 13.916], [1.527, 5.744, 15.845], [4.042, 6.599, 16.388], [2.725, 2.154, 16.383], [8.185, 1.946, 17.297], [7.904, 7.617, 19.377], [9.782, 8.802, 17.82], [0.306, 10.426, 15.077], [10.341, 5.994, 15.363], [6.371, 6.582, 17.383], [7.65, 8.237, 15.906], [2.387, 4.191, 12.926], [6.087, 3.666, 16.139]]}, "structure_after_r2SCAN": {"cell_angstrom": [10.5, 10.5, 29.0], "elements": "O Si O Si O O Si Si O Si O Si O O O O Si O O O O Si Si O O O Si O O O O O Si O O O O Si O O O O Si O O Si Si Si O O O Si O O Si O O O O O O Si Si O O O O O Si Si Si Si O Hf O O Hf O O O Hf Hf O O O Hf O Hf O Hf O O Hf O O O O Hf O O O O O Hf Hf O O Hf Hf O O Hf Hf O Hf O O Hf O O O O O O O O Hf O Hf O Hf O O O O O O Hf O O O Hf Hf Hf O Ge O O O O O O Ge In Ge O O In Ge O O O Ge O O O Ge", "tags": "00111000011111000101011110011001010101110110101111110011011000000000001111222222211212111121222212111111212122222222212111122221112212121111211111111111111111111111111", "positions_angstrom": [[10.264, 2.8, 5.405], [2.263, 7.018, 6.949], [4.772, 5.281, 12.423], [7.108, 0.207, 12.282], [3.443, 8.051, 11.062], [3.798, 2.827, 8.194], [10.419, 5.594, 7.444], [8.931, 3.667, 5.913], [3.517, 6.931, 5.946], [5.961, 5.677, 13.423], [6.704, 1.891, 9.618], [3.531, 2.399, 9.727], [7.853, 3.97, 10.868], [4.302, 0.994, 9.997], [2.628, 7.058, 8.529], [5.298, 7.05, 7.77], [6.586, 6.3, 8.362], [8.007, 9.649, 13.058], [7.691, 7.498, 8.427], [8.856, 6.465, 10.522], [1.378, 5.684, 6.766], [1.157, 1.57, 11.276], [3.132, 8.377, 12.626], [9.286, 2.212, 9.795], [0.404, 0.198, 10.88], [4.754, 1.205, 6.253], [3.985, 2.627, 6.59], [6.45, 10.14, 10.882], [2.288, 1.201, 12.378], [5.816, 10.239, 8.223], [1.142, 0.468, 6.035], [3.008, 6.978, 13.484], [9.658, 3.0, 8.475], [4.439, 9.211, 13.041], [2.437, 2.69, 6.041], [3.463, 0.568, 14.64], [10.167, 6.987, 8.221], [7.594, 5.541, 10.966], [4.028, 3.558, 10.73], [5.875, 0.82, 13.199], [7.506, 3.908, 5.127], [1.062, 8.066, 10.357], [5.82, 0.516, 9.661], [3.308, 9.922, 7.345], [0.237, 2.636, 12.125], [5.055, 7.336, 6.183], [0.392, 9.468, 9.839], [9.044, 7.495, 9.275], [6.388, 5.825, 9.9], [7.956, 1.545, 11.934], [9.343, 9.022, 9.684], [3.44, 4.711, 11.706], [1.452, 8.335, 6.441], [1.031, 9.946, 8.441], [2.423, 7.194, 10.126], [1.95, 2.204, 10.032], [5.306, 8.948, 5.959], [2.529, 5.711, 10.784], [7.288, 5.817, 12.516], [5.923, 6.235, 5.317], [10.247, 4.506, 8.627], [1.723, 9.815, 7.02], [6.281, 4.722, 5.888], [6.855, 5.044, 7.378], [4.933, 3.802, 5.96], [8.547, 2.899, 7.296], [9.44, 5.187, 6.223], [0.447, 2.175, 7.89], [0.943, 2.064, 6.32], [4.836, 10.209, 6.917], [4.828, -0.087, 13.991], [7.895, 2.409, 10.592], [1.536, 2.254, 14.698], [1.361, 9.387, 16.814], [1.154, 6.22, 23.632], [1.149, 8.661, 23.693], [9.903, 2.273, 23.27], [2.899, 6.269, 21.673], [4.649, 6.218, 23.63], [2.9, 1.021, 21.689], [2.9, 7.515, 23.262], [4.865, 5.67, 18.089], [10.379, 4.653, 14.018], [9.9, 8.994, 21.88], [6.272, 9.13, 17.748], [6.402, 2.273, 23.271], [3.31, 3.684, 17.508], [6.024, 0.444, 16.94], [8.207, 3.483, 20.059], [2.819, 7.532, 19.794], [6.397, 6.273, 21.672], [2.629, 8.942, 18.4], [1.153, 4.856, 22.155], [2.9, 3.739, 21.874], [8.151, 8.661, 23.695], [1.151, 3.418, 23.69], [8.154, 9.835, 20.127], [9.9, 7.517, 23.263], [9.649, 5.554, 16.703], [4.668, 9.811, 20.1], [6.12, 4.619, 14.666], [6.067, 4.004, 17.721], [4.35, 2.135, 19.722], [9.983, 8.73, 19.718], [4.651, 10.108, 22.171], [1.014, 10.098, 20.09], [9.903, 6.269, 21.676], [2.877, 3.713, 19.422], [8.152, 10.109, 22.173], [6.402, 3.744, 21.876], [8.152, 0.976, 23.648], [2.901, 2.271, 23.271], [1.151, 10.108, 22.172], [9.904, 3.739, 21.872], [8.154, 4.855, 22.152], [1.154, 0.974, 23.648], [4.649, 8.66, 23.691], [10.229, 2.75, 19.939], [4.652, 0.974, 23.647], [8.21, 0.391, 16.19], [2.929, 5.845, 18.808], [8.123, 3.182, 16.037], [1.691, 2.076, 19.54], [6.402, 8.998, 21.884], [8.154, 3.418, 23.686], [6.401, 1.025, 21.689], [6.4, 7.516, 23.262], [5.409, 2.147, 15.785], [5.95, 7.831, 15.88], [1.815, 0.691, 17.331], [4.65, 4.855, 22.154], [2.9, 8.994, 21.88], [4.875, 4.564, 19.949], [9.902, 1.02, 21.69], [0.894, 7.399, 19.978], [8.149, 6.221, 23.626], [2.752, 8.547, 15.705], [2.974, 0.464, 19.235], [0.952, 4.35, 20.065], [5.591, 9.785, 15.291], [4.65, 3.416, 23.687], [6.239, 2.965, 19.636], [8.642, 7.113, 17.299], [6.436, 8.64, 19.656], [10.46, 7.605, 15.041], [1.04, 3.45, 13.477], [1.84, 9.261, 13.015], [5.018, 7.217, 19.382], [5.768, 7.114, 14.101], [9.892, 2.139, 18.094], [4.25, 0.675, 17.624], [7.096, 1.64, 18.234], [2.897, 6.892, 15.227], [9.188, 9.369, 14.66], [1.828, 0.36, 13.855], [1.804, 5.645, 15.712], [4.305, 6.507, 16.266], [3.098, 2.064, 16.267], [8.555, 1.844, 17.093], [8.265, 7.482, 19.243], [10.117, 8.683, 17.671], [0.543, 10.338, 15.015], [10.608, 5.874, 15.265], [6.669, 6.492, 17.251], [7.92, 8.111, 15.728], [2.519, 4.162, 12.912], [6.419, 3.554, 15.99]]}, "run_times": ["melt and quench of 2 cells with the learned potential PET-MAD, 64 runs (167 atoms): 2,345 to 8,513 s each on 4 vCPUs (AMD EPYC, Intel Xeon).", "r²SCAN relaxation, 126 runs (167 atoms): 116 to 744 s each on 16 vCPUs (AMD EPYC, Intel Xeon).", "HSE06 single point, 4 runs (167 atoms): 436 to 985 s each on 16 vCPUs (AMD EPYC, Intel Xeon).", "r²SCAN relaxation (167 atoms): 988 s on 16 vCPUs (Intel Xeon)."]}